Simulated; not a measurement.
{"formula": "Ba3CuTa2O9", "space_group": "C2/m", "property": "band gap", "method": {"name": "HSE06, without phonons or spin–orbit coupling, but for the values that name the coupling", "program": "dft", "known_error": "In our tests on nine magnetic oxides of copper, HSE06's gap was always wider than the measured one, by 1.4 eV on average."}, "notes": ["Whether the gap is direct is judged in the zone of the magnetic cell, which is twice as large as the crystal's primitive cell and folds its bands.", "Excitations within a partly filled d shell can absorb light far below this gap.", "That is with the moments along c, and is only an estimate, since a magnet's band edges may be other states in the two methods.", "The remaining notes are on the crystal's structure and ground state.", "r²SCAN can choose the wrong magnetic order, or give one to a crystal that really has none."], "structure": {"cell": {"a": 9.886, "b": 5.854, "c": 7.119, "beta": 92.72}, "sites": [["Ba", "2a", 0, 0, 0], ["Ba", "4i", 0.336, 0, 0.3391], ["Cu", "2c", 0, 0, 0.5], ["Ta", "4i", 0.3293, 0, 0.8245], ["O", "2b", 0, 0.5, 0], ["O", "4e", 0.25, 0.25, 0], ["O", "4i", 0.1593, 0, 0.6737], ["O", "8j", 0.0941, 0.2629, 0.322]], "relaxed_in": "r²SCAN", "starting_structure": "a calculated one from the Open Quantum Materials Database"}, "values": {"band_gap_eV": 3.63, "gap_type": "indirect", "least_direct_gap_eV": 3.73, "band_gap_with_spin_orbit_eV": 3.62, "sizes_of_the_largest_moments_within_atomic_spheres_μB": {"Cu": 0.79}}, "ground_state": {"method": "r²SCAN", "program": "dft", "energy_above_hull_meV_per_atom": 0, "band_gap_eV": 1.0, "band_gap_with_spin_orbit_eV": 0.99, "magnetic_order": "antiferromagnetic"}, "notes_on_the_results": {"notes": ["The gap with spin–orbit coupling is HSE06's, less the 0.01 eV that the coupling takes from the gap in r²SCAN on this structure.", "The remaining notes are on the crystal's structure and ground state.", "The crystal's relaxation began in space group P-3m1 with 15 atoms in the primitive cell, and didn't keep that symmetry."]}, "run_times": {"this_property": ["HSE06 single point with band energies (30 atoms, 30 k-points, bands at 8 k-points, spin-polarised): 2.0 min on 16 vCPUs (AMD EPYC)."]}}